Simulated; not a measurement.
{"formula": "La4RhAsTe2", "space_group": "P2/m", "property": "electric field gradients and quadrupole couplings", "method": {"name": "r²SCAN+rVV10", "program": "dft", "known_error": "In our tests on 74 crystals, none a known magnet or with a U, 83 quadrupole couplings lay typically 10% from the measured ones, but small ones can be far off, and in four salts with nearly degenerate d orbitals Fe's Mössbauer splittings were mostly 1.6 to 3 times too large."}, "notes": ["The gradients are for atoms at rest. Vzz is the tensor's principal value of largest size. A coupling is the size of eQVzz/h, for the isotope's tabulated quadrupole moment Q (Stone, IAEA, INDC(NDS)-0833, 2021). A site's number counts its element's sites in the structure's order.", "Spin–orbit coupling is left out, which can move the gradients at and beside Te. In our tests it moved some heavy elements' by next to nothing, and Bi's in Bi₂Se₃ by over half.", "The gradients are those of the magnetic state, whose order, uneven filling of the orbitals or slight distortion can give a site a gradient or an asymmetry that the structure's symmetry forbids. Where it makes a site's atoms differ, the largest is given. An NQR line leaves out the hyperfine field of that order, which would split it."], "caution": "Some of these results are doubtful; see the notes after them.", "structure": {"cell": {"a": 7.603, "b": 4.369, "c": 7.851, "beta": 107.44}, "sites": [["La", "2m", 0.2412, 0, 0.7894], ["La", "2n", 0.2389, 0.5, 0.2211], ["Rh", "1a", 0, 0, 0], ["As", "1e", 0.5, 0.5, 0], ["Te", "1f", 0, 0.5, 0.5], ["Te", "1g", 0.5, 0, 0.5]], "relaxed_in": "r²SCAN+rVV10", "starting_structure": "a calculated one from the Alexandria database"}, "values": {"sites": {"La1": {"Vzz_1e21_V_per_m2": 7.75, "asymmetry": 0.04, "isotope": "139La", "quadrupole_coupling_size_MHz": 38.6, "highest_NQR_line_MHz": 8.27}, "La2": {"Vzz_1e21_V_per_m2": 3.39, "asymmetry": 0.21, "isotope": "139La", "quadrupole_coupling_size_MHz": 16.9, "highest_NQR_line_MHz": 3.61}, "Rh": {"Vzz_1e21_V_per_m2": 16.3, "asymmetry": 0.18}, "As": {"Vzz_1e21_V_per_m2": -4.31, "asymmetry": 0.39, "Vzz_axis": "towards a neighbouring La", "isotope": "75As", "quadrupole_coupling_size_MHz": 32.4, "highest_NQR_line_MHz": 16.6}, "Te1": {"Vzz_1e21_V_per_m2": -4.72, "asymmetry": 0.57}, "Te2": {"Vzz_1e21_V_per_m2": 3.57, "asymmetry": 1.0}}}, "ground_state": {"method": "r²SCAN+rVV10", "program": "dft", "energy_above_hull_meV_per_atom": 64, "magnetic_order": "ferromagnetic", "kind_of_order_is_decided_in_this_method": false}, "notes_on_the_results": {"notes": ["By Löwdin's projections, As's p orbital along the axis of Vzz holds 1.34 electrons, and the two across it 1.32 each on average. These counts move charge from anions to cations, so they compare only between sites with like neighbours, and to about 0.03 electron. In our tests an imbalance of under 0.2 electron followed the gradient poorly.", "At La1, La2, Rh, Te1 and Te2, a coarser mesh of k-points may change the gradient by up to a quarter, or by 0.04 × 10²¹ V/m² where it is small.", "Where the asymmetry is near 1, Vzz's sign and axis say little.", "The remaining notes are on the crystal's structure and ground state.", "The magnetic order is undecided, since a rougher run with opposed spins, which are slight within the atomic spheres, ended near or below parallel spins and wasn't followed up. DFT often gives a metal weak moments that the real one lacks, so this one's may not be real."]}, "run_times": {"this_property": ["r²SCAN+rVV10 single point with electric field gradients, 2 runs (8 atoms, spin-polarised): 88 s (770 k-points) and 3.0 min (1,620 k-points) on 16 vCPUs (AMD EPYC).", "r²SCAN+rVV10 single point (8 atoms, 384 k-points, spin-polarised): 68 s on 16 vCPUs (AMD EPYC).", "Together these used 89 vCPU-minutes."]}}